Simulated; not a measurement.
{"subject": "Diffusion of one Mn adatom on Nb(100)", "series": ["Adatoms on Nb(100), in which the adatom changes", "Mn adatoms on metals' bcc (100) faces, in which the substrate's metal changes"], "substrate": "The cell has Nb₉₆ and one adatom, in 13.17 × 13.17 Å at 90°, and is 23.7 Å high. It was cut from the bcc crystal (a = 3.294 Å in r²SCAN+rVV10), and its lowest 32 atoms are held. The clean slab was relaxed in each semilocal method, also from one random shake, which found nothing lower by over 0.02 eV. No other reconstruction was tried, whatever the real face does.", "method": {"r²SCAN+rVV10": "Plane-wave PAW in the DFT code, with a cutoff of 510 eV (the middle of a smooth one), 3 × 3 k-points centred on Γ, Gaussian smearing of 0.15 eV extrapolated to zero, and a dipole correction. Spin is collinear, with a free moment. Each site and saddle is converged to 0.03 eV/Å on DFT's own forces, and each saddle's DFT curvature along its path is negative or nearly zero, unless a doubt says otherwise. Forces had an SCF tolerance of 1e-6 eV an atom, which is looser than the default. Each energy had the default, and the program's search for lower electronic states.", "PBEsol": "Converged in the same way at its own lattice constant (-0.7%), with a cutoff of 420 eV. r²SCAN+rVV10's points didn't give its barriers, so it had a search of its own, from those paths.", "RPBE": "Converged in the same way at its own lattice constant (+1.1%), with a cutoff of 420 eV. r²SCAN+rVV10's points didn't give its barriers, so it had a search of its own, from those paths.", "search": "The learned potential PET-OMat-S v1.0.0, corrected to this case's 30 r²SCAN+rVV10 points, proposed the structures. From 5 unlike places it found 2 sites and traced 2 paths between sites, and 2 exchanges with one surface atom, of which DFT followed the lowest if it came within about 0.6 eV of the hops. Every energy here is DFT's, but which sites a saddle joins, and the stability of each point in other directions, rest on that corrected potential. An exchange that DFT didn't follow can still end far below the adatom's lowest site.", "left_out": "The energies have no zero-point or thermal part, and no spin–orbit coupling. The cell is neutral, and the surface has no defects but those named."}, "known_errors": ["Against 87 measured barriers on flat faces, mostly of metals, r²SCAN+rVV10's median error is 26% (0.08 eV), more often too high than too low, which misses our mark of 20%. Between cases that share an adatom or a substrate and differ by over 0.1 eV, it has the right order in 169 of 186 pairs, with a mean error of 47% of the mean difference. The measurements have errors too, and those of different laboratories sometimes differ severalfold. On the 67 that all three have, the median errors are 25% in r²SCAN+rVV10, 26% in PBEsol and 19% in RPBE.", "Against 26 measured adsorption energies of metal atoms, nearly all on metals, r²SCAN+rVV10's median error is 26% (0.53 eV; always guessing the measured median gives 15%), and it binds too strongly in 21. That misses our mark of 10%.", "A harder search from other starts, begun on another potential, was made for 24 random cases of this sort. It changed none of 31 barriers by over 0.03 eV, and 2 more had a value in only one of the searches. Rearranged structures are only met by chance, and it met one over 0.1 eV below the usual search's lowest in 1 of those cases. In one its lowest site was 1.6 eV (20%) higher.", "In 15 random cases on flat metals, two more layers with a finer k-mesh and more vacuum changed barriers by a mean of 0.01 eV (2% of their mean size) and at most 0.03 eV, and adsorption energies by a mean of 0.04 eV (1% or less of their mean size) and at most 0.14 eV. In 1 case the larger cell gave no barrier. In one more the two cells' lowest sites were unlike structures, 2.8 eV apart.", "In 11 random cases on flat metals, a wider cell changed barriers by a mean of 0.01 eV (3% of their mean size) and at most 0.07 eV, and adsorption energies by a mean of 0.04 eV (1% of their mean size) and at most 0.11 eV. In one more the two cells' lowest sites were unlike structures, 1.1 eV apart."], "meanings": "An adsorption energy is from the clean slab and the free atom, and is negative where the atom binds. A barrier for hopping is the highest saddle on the lowest route that was found from the adatom's lowest site to a copy of it, less that site's energy. A structure counts as rearranged, and not as a site, if an atom of the slab has left its place, or if the adatom lies over 2 Å below where it would touch the slab from above (by covalent radii). In an exchange the adatom takes a surface atom's place, and that atom becomes the adatom. Its barrier also counts from the lowest site.", "energies_eV": {"barrier for hopping, in the easiest direction": {"r²SCAN+rVV10": 0.86, "PBEsol": 1.115, "RPBE": 0.933}, "barrier for exchange with a surface atom": {"PBEsol": 1.6}, "adsorption energy": {"r²SCAN+rVV10": -3.355, "PBEsol": -4.534, "RPBE": -3.196}}, "agreement_between_methods": ["The barrier for hopping spans 0.255 eV among these 3 methods, or 26% of their mean size.", "The adsorption energy spans 1.338 eV among these 3 methods, or 36% of their mean size.", "They agree on the sign of each energy that more than one of them gives."], "rates_per_second": {"about": "At 25, 100, 250 and 400 °C, for crossing one copy of that saddle from the site that its barrier counts from, by transition-state theory with no tunnelling or recrossing. Every method takes r²SCAN+rVV10's prefactors, which treat the adatom alone, on a held slab, as a quantum harmonic oscillator. The prefactors haven't been checked against measurements, and an error of 0.1 eV in a barrier changes a rate 49-fold at 25 °C and 5.6-fold at 400 °C.", "hopping, in the easiest direction": {"prefactor": "3.5e12, 3.5e12, 3.5e12, 3.5e12 (from vibrations of 4.1, 4.1 and 4.2 THz at the site, and 3.4 and 6.0 THz across the saddle)", "r²SCAN+rVV10": "1.0e-2, 8.5e0, 1.8e4, 1.3e6", "PBEsol": "5.0e-7, 3.0e-3, 6.3e1, 1.6e4", "RPBE": "5.9e-4, 8.7e-1, 3.6e3, 3.6e5", "fastest_over_slowest": "2.0e4, 2.8e3, 2.9e2, 81"}, "exchange with a surface atom": {"prefactor": "3.5e12, 3.5e12, 3.5e12, 3.5e12 (assumed to be that for hopping in the easiest direction, so these rates may be tenfold off or more)", "PBEsol": "3.1e-15, 8.6e-10, 1.3e-3, 3.7e0"}}, "routes_in_r²SCAN+rVV10": {"barrier for hopping, in the easiest direction": "Routes of this height span the whole plane. On the corrected potential one of them has 2 moves, of 1.7 and 1.7 Å, and advances by (-3.3, 0.0) Å."}, "sites_and_saddles_in_r²SCAN+rVV10": {"lowest site": {"place": "a fourfold hollow", "nearest_neighbours_A": "4 Nb at 2.70, 1 Nb at 3.13", "height_over_the_clean_slab's_outermost_atom_A": 1.63, "most_displaced_atom_of_the_slab": "Nb, by 0.15 Å", "adatom's_Bader_charge_e": -0.35, "adatom's_Hirshfeld_moment_muB": 3.82, "cell's_moment_muB": 2.18, "change_in_the_work_function_eV": 0.13, "atoms_around_the_adatom_A": "Mn 0.00 0.00 0.00; Nb 1.58 -1.58 -1.52; Nb -1.58 -1.58 -1.52; Nb -1.58 1.58 -1.52; Nb 1.58 1.58 -1.52; Nb 0.00 0.00 -3.13"}, "saddle of the hop": {"energy_over_the_lowest_site_eV": 0.86, "place": "a bridge", "nearest_neighbours_A": "2 Nb at 2.36", "height_over_the_clean_slab's_outermost_atom_A": 1.12, "most_displaced_atom_of_the_slab": "Nb, by 0.57 Å", "adatom's_Bader_charge_e": -0.3, "adatom's_Hirshfeld_moment_muB": 3.55, "cell's_moment_muB": 1.92, "change_in_the_work_function_eV": 0.21, "adatom's_rough_share_of_the_motion_along_the_path": 0.82, "atoms_around_the_adatom_A": "Mn 0.00 0.00 0.00; Nb 0.01 2.18 -0.91; Nb 0.01 -2.18 -0.91; Nb -1.56 0.00 -2.48; Nb 1.58 0.00 -2.48; Nb -3.11 1.62 -1.08; Nb -3.11 -1.62 -1.08; Nb 3.13 1.62 -1.08; Nb 3.13 -1.62 -1.08"}}, "in_the_other_searches": {"PBEsol": {"lowest site": {"place": "a fourfold hollow", "nearest_neighbours_A": "4 Nb at 2.42, 1 Nb at 2.89", "size_of_the_adatom's_moment_muB": 0.0}, "saddle of the easiest hop": {"place": "0.8 Å from a bridge", "nearest_neighbours_A": "2 Nb at 2.30, 1 Nb at 2.62", "size_of_the_adatom's_moment_muB": 2.08}}, "RPBE": {"lowest site": {"place": "a fourfold hollow", "nearest_neighbours_A": "4 Nb at 2.47, 1 Nb at 2.95", "size_of_the_adatom's_moment_muB": 0.86}, "saddle of the easiest hop": {"place": "0.6 Å from a bridge", "nearest_neighbours_A": "2 Nb at 2.40, 1 Nb at 2.75", "size_of_the_adatom's_moment_muB": 3.0}}}, "clean_surface": {"work_function_eV": {"r²SCAN+rVV10": 3.64, "PBEsol": 3.66, "RPBE": 3.39}, "top_layer's_d_band_centre_from_the_Fermi_level_eV": {"r²SCAN+rVV10": {"Nb": 0.66}}}, "free_atom": {"moment_muB": {"r²SCAN+rVV10": 5.0, "PBEsol": 5.0, "RPBE": 5.0}}, "notes_on_the_results": {"doubts": ["The methods give the adatom unlike spins at its lowest site, with 3.8 μB in r²SCAN+rVV10, 0.0 μB in PBEsol and 0.9 μB in RPBE."]}, "run_times": ["r²SCAN+rVV10 relaxation of a bulk metal in the DFT code (1 atoms): 10 s on 8 vCPUs (AMD EPYC).", "r²SCAN+rVV10 relaxation of a clean slab (96 atoms): 1,505 s on 16 vCPUs (AMD EPYC).", "search for sites and paths on the learned potential PET-OMat-S v1.0.0 (97 atoms): 125 s on 8 vCPUs (Intel Xeon).", "r²SCAN+rVV10 single points that steer the search in the DFT code, 3 runs (97 atoms): 32 to 38 s each on one H100.", "search for sites and paths on the learned potential PET-OMat-S v1.0.0, corrected to the DFT points so far, 9 runs (97 atoms): 101 to 665 s each on 8 vCPUs (AMD EPYC, Intel Xeon).", "r²SCAN+rVV10 points that settle a minimum, and its search for lower states, in the DFT code, 2 runs (97 atoms): 125 to 178 s each on one H100.", "r²SCAN+rVV10 points that settle a saddle, and its search for lower states, in the DFT code, 2 runs (97 atoms): 101 to 138 s each on one H100.", "r²SCAN+rVV10 single point of a clean slab, with the search for lower states, in the DFT code (96 atoms): 71 s on one H100.", "r²SCAN+rVV10 states of a free atom in the DFT code (1 atoms): 39 s on 8 vCPUs (AMD EPYC).", "r²SCAN+rVV10 single points for the adatom's vibrations in the DFT code, 2 runs (97 atoms): 56 to 65 s each on one H100.", "PBEsol relaxation of a bulk metal in the DFT code (1 atoms): 8 s on 8 vCPUs (AMD EPYC).", "PBEsol relaxation of a clean slab, 2 runs (96 atoms): 76 to 498 s each on 16 vCPUs (Intel Xeon).", "PBEsol single point of a clean slab, with the search for lower states, in the DFT code (96 atoms): 527 s on 16 vCPUs (Intel Xeon).", "PBEsol states of a free atom in the DFT code (1 atoms): 10 s on 8 vCPUs (AMD EPYC).", "PBEsol points that settle a minimum, and its search for lower states, in the DFT code, 3 runs (97 atoms): 49 to 72 s each on one H100.", "PBEsol points that settle a saddle, and its search for lower states, in the DFT code, 2 runs (97 atoms): 128 to 144 s each on one H100.", "PBEsol single points that steer the search in the DFT code, 3 runs (97 atoms): 23 to 28 s each on one H100.", "RPBE relaxation of a bulk metal in the DFT code (1 atoms): 8 s on 8 vCPUs (AMD EPYC).", "RPBE relaxation of a clean slab, 2 runs (96 atoms): 34 to 669 s each on 16 vCPUs (AMD EPYC).", "RPBE single point of a clean slab, with the search for lower states, in the DFT code (96 atoms): 440 s on 16 vCPUs (AMD EPYC).", "RPBE states of a free atom in the DFT code (1 atoms): 13 s on 8 vCPUs (AMD EPYC).", "RPBE points that settle a minimum, and its search for lower states, in the DFT code, 2 runs (97 atoms): 64 to 71 s each on one H100.", "RPBE points that settle a saddle, and its search for lower states, in the DFT code (97 atoms): 220 s on one H100.", "RPBE single points that steer the search in the DFT code, 3 runs (97 atoms): 18 to 20 s each on one H100."]}